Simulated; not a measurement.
{"formula": "Na3ScU2Te6", "space_group": "C2/m", "property": "magnetic ordering temperature, exchange couplings and magnons", "method": {"name": "r²SCAN+rVV10 fit to collinear orders' energies, with a classical Monte Carlo", "program": "The DFT code and UppASD 6.0.2", "known_error": "Our tests had too few crystals with such spins to give its error."}, "notes": ["These values belong to the calculated collinear order, which may well not be the real one, and another order would have others.", "The couplings are from the energies of collinear orders, with the relaxed crystal held. 16 runs were made, in cells of up to 24 atoms. The k-meshes have 30 to 60 points.", "The Curie–Weiss temperature is much rougher than an ordering temperature, and can have the wrong sign where couplings compete.", "With the same couplings, quantum spins S would have mean-field and Curie–Weiss temperatures (S + 1)/S times as large as these classical ones.", "The remaining notes are on the crystal's structure and ground state.", "A partly filled 5f shell has several states in r²SCAN, and a calculation can end in one that is up to 0.1 eV per atom above the lowest, with another gap and another ranking of the magnetic orders.", "The ground state's moments on uranium are the spins alone, without the orbital moments that spin–orbit coupling brings. The real moments on uranium, and their order, may be quite different, or they may vanish.", "The ground state's band edges weren't searched for again with spin–orbit coupling, so its gap with that may be too wide. The ground state's two gaps alone don't show whether spin–orbit coupling has inverted the bands.", "With spin–orbit coupling a gap in r²SCAN+rVV10 is usually too narrow, unless the bands are inverted, so it needn't be nearer the real one than the gap without.", "r²SCAN+rVV10 can choose the wrong magnetic order, or give one to a crystal that really has none."], "caution": "Some of these results are doubtful; see the notes after them.", "values": {"neel_temperature_K": null}, "structure": {"cell": {"a": 7.662, "b": 13.274, "c": 7.852, "beta": 109.05}, "sites": [["Na", "2a", 0, 0, 0], ["Na", "4g", 0, 0.3282, 0], ["Sc", "2d", 0, 0.5, 0.5], ["U", "4h", 0, 0.1663, 0.5], ["Te", "4i", 0.2639, 0, 0.736], ["Te", "8j", 0.2367, 0.3422, 0.7365]], "relaxed_in": "r²SCAN+rVV10", "starting_structure": "a calculated one from the Alexandria database"}, "ground_state": {"method": "r²SCAN+rVV10", "program": "dft", "energy_above_hull_meV_per_atom": 10, "magnetic_order": "antiferromagnetic"}, "notes_on_the_results": {"notes": ["Those differ slightly, which adds to the error of any difference between the runs, and can by itself fail a check.", "The fit is too poor for any of the figures below to be given as a value. Such a misfit comes from couplings of more than two spins, from orbitals that are filled differently in different orders, or from longer couplings than could be fitted.", "They are fitted to E = −Σ J e·e over pairs of unit vectors, so a positive J favours parallel spins. There are 7 couplings, out to 8.8 Å, which take in those of longer bonds. Of the couplings, 5 are too small to tell from none, and taken as none. The fit misses the energies by 5.5 meV per spin, where those energies span 32 meV per spin. The spins are U 3.0 μB, by the orders' net moments. Spin–orbit coupling is left out, and the functional describes the f moments of U badly, so what follows may be far from the truth.", "The chief couplings in meV, each with the first atom's number of such neighbours and how their spins lie: U–U +10.7 (1 at 4.41 Å, parallel), +3.0 (4 at 7.66 Å, half opposed).", "All of one atom's couplings add up to: U +10.7 meV. In such a sum each counts as positive where it favours this order. In the model, parallel spins lie 6.0 meV per spin below this order, with the structure held.", "Cooled in UppASD, the model ends in a spiral or canted state, 6.0 meV per spin below this order. That gain is 52.9% of the cooled state's energy. In that state the U–U pairs at 7.66 Å that are opposed in this order have a mean cosine of +1.00. The gain is under twice what the fit misses its own energies by, so it doesn't show which state is really lower.", "In a classical Monte Carlo (UppASD) the cooled state orders at 35 K, against 88 K in mean field. That state isn't the collinear order that was calculated. In one direction its order has next to no stiffness, since its layers or chains are hardly coupled or since couplings cancel, and a lone layer or chain of such spins never quite orders. So the Monte Carlo's figure is only an estimate: the temperature at which the order spreads across the finite sample that was simulated, or across one of its layers. Whether and where the real crystal orders would depend on its anisotropy and on quantum fluctuations, which are left out. The Curie–Weiss temperature is +88 K for these classical spins.", "The remaining notes are on the crystal's structure and ground state.", "In r²SCAN+rVV10, a gap as narrow as this crystal's is often half the real one, or less."]}, "run_times": {"this_property": ["r²SCAN+rVV10 single point, 5 runs (24 atoms, 32 k-points, spin-polarised): 46 s to 2.7 min each on 16 vCPUs, summing to 8.6 min.", "r²SCAN+rVV10 single point, 11 runs (spin-polarised): from 72 s (24 atoms, 30 k-points) to 57 min (24 atoms, 32 k-points) on 16 vCPUs, summing to 2.6 h.", "UppASD, classical Heisenberg Monte Carlo temperature scan with the model's ground state (4 spins and 10 couplings per cell, supercells of some thousands of spins): 53 s on 16 vCPUs (Intel Xeon).", "Together these used 45 vCPU-hours."]}}